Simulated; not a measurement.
{"material": "amorphous Al₃₈Mg₃₂La₂₁Si₉ oxide", "family": "silicate, aluminate and oxynitride glasses", "design": {"Al": 38, "Mg": 32, "Sr": 0, "La": 21, "Y": 0, "Sc": 0, "Ta": 0, "Ti": 0, "nitrogen": 0}, "nominal_atomic_percent": {"Al": 15.93, "Mg": 13.42, "La": 8.8, "Si": 3.77, "O": 58.07}, "method": "A learned potential (a NEP fitted to r²SCAN) cooled 16 melts of about 400 atoms from 3418 K at 7 K/ps in LAMMPS. Anions were kept from pairing in the melts, and any percentage of N in the name is of the anions. The densities and neighbours are the potential's, at 300 K, over the 16 that stayed amorphous. The mean coordination counts the anions around a cation, which lie within 2.4 Å of Al, 3.2 Å of La, 2.7 Å of Mg and 2.1 Å of Si. The neighbours are counted in the same way. The rest are means over small cells, which the potential quenched faster. r²SCAN in the DFT code relaxed the atoms without spin, in a cell whose volume the potential had set, and HSE06 was run on the result. A gap lies between a cell's highest filled and lowest empty levels at Γ, so tail and defect states count. The formation energy is from the elements' crystals and O₂ and N₂ molecules, with no correction. The quench is many orders of magnitude faster than any real melt's, and the glass has no hydrogen or pores, so a deposited film may be denser or lighter. This composition may crystallise or unmix when it is really melted.", "check_against_measurements": {"summary": "This method's density was compared with 56 measurements on bulk silicate, aluminate and oxynitride glasses, of which 23 were new after the potential's last refit. It was 4% low on average and 11% low at worst, in the only glass with Ta, and a change between two glasses was off by 3.7% (root mean square). Only one glass had Ti, and every one with nitrogen also had Mg, Sr, Sc, Y or La. The number density is the same quantity over the known mean mass, so it has the same errors. No deposited film was compared, and nor was any gap, formation energy or coordination number.", "properties": {"density": {"bar": "met", "least_change_taken_as_resolved": "8%"}, "number density": {"bar": "met", "least_change_taken_as_resolved": "8%"}}}, "density_g_per_cm3": {"mean": 3.828, "standard_error": 0.009}, "atoms_per_nm3": {"mean": 76.458, "standard_error": 0.16}, "mean_coordination": {"mean": 4.985, "standard_error": 0.011}, "formation_energy_ev_per_atom": {"mean": -3.157, "standard_error": 0.004}, "r2scan_gap_ev": {"mean": 4.098, "standard_error": 0.072}, "hse06_gap_ev": {"mean": 5.13, "standard_error": 0.075}, "each_glass_density_g_per_cm3": [3.842, 3.836, 3.867, 3.888, 3.825, 3.877, 3.851, 3.792, 3.85, 3.753, 3.797, 3.796, 3.837, 3.799, 3.819, 3.816], "neighbours": {"Al": {"O": {"number": 4.157, "distance_angstrom": 1.79}}, "La": {"O": {"number": 7.206, "distance_angstrom": 2.582}}, "Mg": {"O": {"number": 4.786, "distance_angstrom": 2.083}}, "Si": {"O": {"number": 4.0, "distance_angstrom": 1.636}}}, "small_cells": {"asked": 6, "relaxed": 6, "with_hse06": 6, "whose_relaxation_ended_early": 0, "with_crystalline_order": 0}, "run_times": ["a learned potential's quench at 7 K/ps in LAMMPS, 4 melts to a run, 4 runs (398 to 403 atoms): 3,916 to 4,003 s each on 4 vCPUs (AMD EPYC).", "a learned potential's quench of 6 small cells in LAMMPS (81 atoms): 186 s on 4 vCPUs (AMD EPYC).", "r²SCAN relaxation, 6 runs (79 to 81 atoms): 38 to 96 s each on 16 vCPUs (AMD EPYC).", "r²SCAN single point, 6 runs (79 to 81 atoms): 9 to 10 s each on 16 vCPUs (AMD EPYC).", "HSE06 single point, 6 runs (79 to 81 atoms): 20 to 23 s each on 16 vCPUs (AMD EPYC)."]}